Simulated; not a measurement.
{"formula": "ScFe4As12", "space_group": "Im-3", "property": "relaxed structure and formation energy", "method": {"name": "r²SCAN", "program": "dft", "known_error": "On magnetic metals in our tests, it missed measured formation enthalpies by 0.08 eV per atom and volumes by 2% on average. Its competing phases and elements may have used any of our builds. Put on one zero, their energies agreed within 0.13 meV per atom in nine of ten, but about one magnetic run in fifty ended in another state."}, "notes": ["A learned potential took the relaxation's first steps, and DFT finished it. No distortion of lower symmetry was looked for, except any that an order of spins or orbitals brings, so the crystal may be unstable against one.", "The hull is built from a list of measured and predicted phases of these elements, in the same method. Most of those were relaxed by a learned potential and then loosely by DFT, which in a few left the potential's cell as it was.", "In our tests the cohesive energies of 22 transition metals missed by 0.4 eV per atom on average, and a compound carries its elements' errors in proportion.", "The states at the Fermi level are averaged over about 0.1 eV.", "Our list of phases has no other structure of this formula, so none was compared.", "r²SCAN puts the magnetic metals Cr, Fe and Co too low in energy beside many of their compounds, so one that has been made can seem unstable, most of all where that element is among its competing phases. In our tests, the formation energies of CoSb, Co₂P, Zr₂Co, HfCo₂, FeGe, FeSi and Cr₃Si lay about 0.1 to 0.2 eV per atom above measured ones, but those of Pt's alloys with Cr or Fe (CrPt₃, FePt, FePt₃ and Fe₃Pt) lay about as far below.", "r²SCAN can give a metal moments that are too large, or that the real one lacks, and can choose the wrong order."], "caution": "Some of these results are doubtful; see the notes after them.", "values": {"formation_energy_eV_per_atom": -0.217, "energy_above_hull_meV_per_atom": 65, "cohesive_energy_eV_per_atom": 3.58, "band_gap_eV": 0.0, "states_at_fermi_level_per_eV_per_atom": 0.25, "unenhanced_sommerfeld_coefficient_mJ_per_K2_per_mol_of_atoms": 0.58, "density_g_per_cm3": 6.87, "volume_Å3_per_atom": 16.6, "magnetic_order": "antiferromagnetic", "kind_of_order_is_decided_in_this_method": false, "net_moment_μB_per_formula_unit": 0.0, "dimensions_of_bonding": 3, "is_polar": false, "nearest_neighbours_Å": {"Fe–As": 2.34, "Sc–As": 3.08}, "neighbours": {"Sc": "12 As at 3.08 Å [distorted ScAs₁₂ icosahedron]", "Fe": "6 As at 2.34 Å [FeAs₆ octahedron, angles 85 to 95°]", "As": "2 Fe at 2.34 Å, 2 As at 2.52 and 2.65 Å and 1 Sc at 3.08 Å"}, "shortest_distances_of_other_pairs_Å": {"Sc–Fe": 3.58}, "lowest_mixture_of_other_formulas": [{"formula": "FeAs2", "space_group": "Pnnm", "share_of_atoms": 0.706, "formation_energy_eV_per_atom": -0.134, "structure_is_from": "the Materials Project"}, {"formula": "As", "share_of_atoms": 0.176}, {"formula": "ScAs", "space_group": "Fm-3m", "share_of_atoms": 0.118, "formation_energy_eV_per_atom": -1.593, "structure_is_from": "the Materials Project"}], "energy_above_that_mixture_meV_per_atom": 65}, "structure": {"cell": {"a": 8.265}, "sites": [["Sc", "2a", 0, 0, 0], ["Fe", "8c", 0.25, 0.25, 0.25], ["As", "24g", 0, 0.1524, 0.34]], "relaxed_in": "r²SCAN", "before_relaxation": {"source": "a calculated one from the Alexandria database", "space_group": "Im-3", "cell": {"a": 8.314}, "sites": [["Sc", "2a", 0, 0, 0], ["Fe", "8c", 0.25, 0.25, 0.25], ["As", "24g", 0, 0.1538, 0.3387]]}}, "notes_on_the_results": {"notes": ["Through its 12 As, Sc shares faces with 8 Fe. Through its 6 As, Fe shares faces with 2 Sc, and corners with 6 Fe (Fe–As–Fe 124°).", "The formation energy is relative to hcp Sc (ferromagnetic in r²SCAN, unlike the real metal; the moments lower that metal by about 40 meV per Sc atom), ferromagnetic bcc Fe and black As (not its usual form).", "The magnetic order is undecided, since the lowest states are too close to rank with confidence."]}, "run_times": {"relaxation_and_ground_state": ["The learned potential PET-OMat, first guess at the structure, which DFT may not use (17 atoms): 14 s on 4 vCPUs (AMD EPYC).", "r²SCAN single point, 2 runs (17 atoms): 21 s (6×6×6 k-mesh, light settings) and 28 s (32 k-points, spin-polarised) on 4 vCPUs (Intel Xeon).", "r²SCAN single point, 17 runs (spin-polarised): from 10 s (17 atoms, 6×6×6 k-mesh, light settings) to 2.3 min (34 atoms, 6×6×6 k-mesh) on 16 vCPUs, summing to 12 min.", "r²SCAN relaxation, 5 runs (spin-polarised): from 21 s (17 atoms, 6×6×6 k-mesh, 5 steps) to 92 s (34 atoms, 6×6×6 k-mesh, 5 steps) on 16 vCPUs, summing to 4.8 min.", "r²SCAN single point (17 atoms, 6×6×6 k-mesh, spin-polarised, light settings): 24 s on 16 vCPUs (Intel Xeon).", "r²SCAN single point with band energies (34 atoms, 6×6×6 k-mesh, bands at 35 k-points, spin-polarised): 81 s on 16 vCPUs (Intel Xeon).", "Together these used 5.0 vCPU-hours."]}}